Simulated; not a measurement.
{"formula": "Rb2KHoF6", "space_group": "P2_1/c", "property": "Bader charges", "method": {"name": "r²SCAN, with Bader's analysis of the density", "program": "our DFT code", "known_error": "In our tests on ten compounds of lanthanides with 4f in the core, our DFT code's charge on the lanthanide was 0.03 to 0.08 e higher than VASP's, and no other element's differed by more."}, "notes": ["A Bader charge is not an oxidation state: in a salt it's usually smaller, and in an alloy it also counts how the atoms share the space.", "Our own script averages the atoms' charges, and gives any maximum of the density on a bond between two like atoms of a non-metal or metalloid to those atoms.", "The remaining notes are on the crystal's structure and ground state.", "Ho is calculated as trivalent, with its 4f electrons held in the core, so their moment and levels are left out. Its PAW file is pslibrary's, regenerated with an added f projector that was set by agreement with VASP.", "The gap in r²SCAN is usually too narrow, but the 4f levels that are left out, above all Pr's and Tb's, can really lie inside a wide gap, and make the real one narrower still."], "values": {"mean_charges_e": {"Rb": 0.91, "K": 0.89, "Ho": 2.33, "F": -0.84}, "mean_basin_volumes_Å3": {"Rb": 27.1, "K": 19.1, "Ho": 12.9, "F": 18.2}}, "structure": {"cell": {"a": 6.458, "b": 6.621, "c": 11.185, "beta": 124.97}, "sites": [["Rb", "4e", 0.2357, 0.0447, 0.7485], ["K", "2a", 0, 0, 0], ["Ho", "2d", 0.5, 0, 0.5], ["F", "4e", 0.1911, 0.1859, 0.4591], ["F", "4e", 0.2656, 0.7356, 0.4471], ["F", "4e", 0.3628, 0.0358, 0.2743]], "relaxed_in": "r²SCAN", "starting_structure": "a calculated one from the Open Quantum Materials Database"}, "ground_state": {"method": "r²SCAN", "program": "our DFT code", "energy_above_hull_meV_per_atom": 0, "magnetic_order_without_4f_moments": "none"}, "run_times": {"this_property": ["Our DFT code, r²SCAN single point with Bader charges (20 atoms, 96 k-points): 13 s on 16 vCPUs (AMD EPYC)."]}}